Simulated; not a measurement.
{"formula": "LaRh2Cu4", "space_group": "I4/mmm", "property": "magnetocrystalline anisotropy and orbital moments", "method": {"name": "r²SCAN with spin–orbit coupling, in the projected form, by second variation, summed by tetrahedra", "program": "dft", "known_error": "On 20 ferromagnetic metals in our tests, given their measured structures and orders, it had the measured easy direction for 16 and the anisotropy constant within a factor of two for 10, but another order can reverse its sign. r²SCAN has no unique form for spins that can tilt. On 60 random magnets with small cells, in the DFT code but with smearing, older PAW data and coarser k-meshes, the spin–orbit part in its multicollinear form, which we trust less, differed from the projected form's by a median of 21%, and had the other sign for 6. In the projected form, second variation came within 10% of self-consistent runs for 56 of the 58 of those that had both."}, "notes": ["The anisotropy is for 0 K, and includes the dipolar energy. We haven't tested the orbital moments against measurements.", "The remaining notes are on the crystal's structure and ground state.", "r²SCAN can give a metal moments that are too large, or that the real one lacks, and can choose the wrong order."], "caution": "The crystal's structure or ground state is in some doubt; see the notes after the results.", "values": {"anisotropy_constant_MJ_per_m3": -5.36, "anisotropy_energy_meV_per_magnetic_atom": -1.8, "easy_plane_at_right_angles_to": "c", "direction_is_clear_of_the_k_point_error": true, "spin_magnetisation_T": 0.14, "orbital_moments_μB": {"spins along c": {"La": -0.013, "Rh": 0.038}, "spins along a": {"La": -0.002, "Rh": 0.077}}}, "structure": {"cell": {"a": 6.436, "c": 5.138}, "sites": [["La", "2a", 0, 0, 0], ["Rh", "4d", 0, 0.5, 0.25], ["Cu", "8h", 0.3087, 0.3087, 0]], "relaxed_in": "r²SCAN", "starting_structure": "a calculated one from the Alexandria database"}, "ground_state": {"method": "r²SCAN", "program": "dft", "energy_above_hull_meV_per_atom": 111, "magnetic_order": "ferromagnetic"}, "notes_on_the_results": {"notes": ["Spin–orbit coupling is added to the collinear state by second variation. In r²SCAN the spin moments within atomic spheres are Rh 0.62, Cu 0.03 μB.", "The spins lie in the plane at right angles to c. Along c they cost 1.78 meV per magnetic atom more, so K = −5.36 MJ/m³, to within about 0.07 from the k-points and how they are summed.", "In meV per magnetic atom, the energy along a less that along c is made of −1.75 from spin–orbit coupling in second variation with smearing, −0.03 from removing the smearing and +0.00 from the dipolar fields between the atoms (without a sample's shape). Half the change in each element's spin–orbit energy is La +0.01, Rh −1.71, Cu −0.03. That splits what two elements cause together equally between them, and would add up to the first part if second order were exact.", "Orbital moments are means over a site's atoms, projected on orthogonalised (Löwdin) atomic orbitals, in second variation, and positive where parallel to the atom's spin.", "The anisotropy field 2|K|/M would be 94.7 T, but no field, magnetic hardness or energy product is given as a value where μ₀M is under 0.2 T.", "The dipolar part is summed over the spin density of the run without spin–orbit coupling. It leaves out each atom's field on itself, taking an atom to be all the points that lie nearest to it.", "In its projected form, r²SCAN sees the spin density only along the direction that is being tested, so a tilt of the spins away from that direction has no exchange field.", "The finest k-mesh has 2,880 points. The directions' energies are summed on it by tetrahedra, which have no smearing but converge more slowly with the k-mesh. The density, the spin and orbital moments and the elements' shares have a Gaussian smearing of 0.1 eV. The PAW data and the cutoff, of 495 eV, are the defaults of the DFT code.", "The remaining notes are on the crystal's structure and ground state.", "The ground state leaves out spin–orbit coupling, which is strong on Rh, and can change or remove the moments, and with them the order and any gap."]}, "run_times": {"this_property": ["r²SCAN single point (7 atoms, 360 k-points, spin-polarised): 13 s on 4 vCPUs (Intel Xeon).", "NumPy and SciPy, dipolar sum over the spin density: 3 s on 4 vCPUs (Intel Xeon).", "r²SCAN single point with force-theorem magnetic anisotropy, continued from the converged state (7 atoms, 360 k-points, 2,880-point k-mesh for the non-self-consistent bands, spin-polarised): 2.3 min on 4 vCPUs (Intel Xeon).", "Together these used 10 vCPU-minutes."]}}